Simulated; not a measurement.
{"material": "amorphous SiO₂/largely crystalline HfO₂ with an oxide layer of 50% Al and 50% Ba", "family": "dipole layers between amorphous silica and largely crystalline hafnia", "design": {"dopant": "Ba", "codopant": "Al", "share": 50}, "added_cations_1e14_per_cm2": {"Al": 3.63, "Ba": 3.63}, "method": "Learned potentials made this structure. NEP89 quenched the two films, and PET-MAD relaxed them, and then, with every mass set to 25 u, melted the middle of the stack at 5000 K, held it at 3200 K for 4.5 ps, cooled it to 1400 K in 9 ps and then to 100 K, and relaxed it. r²SCAN at 500 eV (PAW, Γ point, dipole correction) then relaxed it for up to 12 steps, towards 0.12 eV/Å. Atoms tagged 0 stayed where the potentials put them, and those tagged 2 moved as one body. The undoped stacks' and crystalline oxides' values were calculated beforehand in the DFT code, with the same PAW files. A threshold shift is the vacuum step of a blank, which is the same stack with a layer of HfO₂, less this stack's.", "check_against_measurements": "This method missed its check: for six elements, differences between mean shifts were 0.32 V off, where 0.25 was allowed and predicting no change gives 0.44. That supports a large change's direction, and not its size. The other quantities are unchecked. Measured with Al alone, in other stacks: +40 mV for each 10¹⁴/cm² (Suarez-Segovia et al., IEEE Electron Device Letters), and +0.12 V for 0.56 nm of its oxide (Zheng et al., IEEE Transactions on Electron Devices, 2022). No measured shift was compared for Ba.", "limits": "There is no silicon channel, gate metal or fixed charge, and the layer was put at the interface by hand. The potentials have no explicit long-range electrostatics. PET-MAD's energies favour large dipoles more than r²SCAN's do, so it probably exaggerates differences between layers. The slab's free faces can set its gap. The melt's height is fixed by an assumed volume for each oxide, which the added thickness mostly repeats.", "note": "This is one small glass. Its step scatters from glass to glass by 0.6 to 1.2 V, depending on the layer, so only the mean of many is a prediction. A state's shares are as the DFT code divides it among the atoms, and another division would give other shares.", "zero_of_the_shifts": "The blank only adds HfO₂ to HfO₂, which should shift nothing, yet its vacuum step lies 0.26 ± 0.05 V from that of the stack with no layer, for an unknown cause. So the zero of these shifts is unsure by about that much, and those from the blank were mostly more negative than the measured ones.", "threshold_shift_of_all_cells_V": {"mean": -0.695, "standard_error": 0.081, "cells": 128, "mean_from_the_stack_with_no_layer": -0.43}, "r2SCAN": {"vacuum_step_hafnia_less_silica_eV": -1.578, "slab_gap_eV": 3.263, "highest_filled_state_shares": {"O": 0.93, "Si": 0.05, "Hf": 0.0, "Al": 0.0, "Ba": 0.02}, "lowest_empty_state_shares": {"O": 0.4, "Si": 0.0, "Hf": 0.6, "Al": 0.0, "Ba": 0.0}, "threshold_shift_V": 0.283, "largest_force_left_eV_per_angstrom": 0.093, "dopants": {"Al": {"effective_coordination_number": 3.97, "oxygen_bond_angstrom": 1.764, "share_of_its_oxygens_on_Si": 0.12, "share_of_its_oxygens_on_Hf": 0.88}, "Ba": {"effective_coordination_number": 4.96, "oxygen_bond_angstrom": 2.687, "share_of_its_oxygens_on_Si": 0.44, "share_of_its_oxygens_on_Hf": 0.61}}, "Si_O_Si_bridges": 45, "oxygens_on_one_Si": 6, "O_O_bonds": 0}, "structure_from_the_learned_potentials": {"cell_angstrom": [10.5, 10.5, 29.0], "elements": "O O Si O O O O Si O O O Si O O O Si O Si Si O O O O O O O Si O Si Si O O O Si O O Si O Si O Si O O O O Si O O Si O Si O O O O Si O O Si O O Si Si O O Si Si O Si Si O O O O Hf O O O O O O O O O Hf Hf O Hf Hf O O Hf O Hf O O O Hf O Hf Hf O O O O O O Hf Hf O O O Hf Hf O O Hf O Hf O O Hf O O O Hf O O O O Hf Hf O Hf O O O Hf O O O O Hf Hf O O O O O Al O O Al O Ba Al Ba Al O Ba O Ba", "tags": "100010011000011001001011001001101010111110011001111100111000010011110011221211122212221211122112112121212221221112121211222212211112221121112121111111111111111111", "positions_angstrom": [[6.288, 9.098, 9.859], [10.329, 9.98, 5.443], [3.38, 1.358, 6.146], [6.757, 5.049, 8.34], [0.423, 9.35, 10.105], [6.169, 8.656, 5.643], [4.841, 9.188, 7.825], [3.256, 9.083, 11.679], [3.296, 4.117, 15.201], [3.032, 5.545, 5.218], [8.821, 7.913, 5.519], [7.364, 7.682, 6.186], [7.902, 3.769, 6.371], [8.262, 7.831, 10.491], [3.225, 2.138, 10.391], [0.332, 0.782, 6.262], [10.494, 8.426, 7.551], [4.19, 2.064, 9.132], [10.331, 9.633, 8.641], [9.469, 2.91, 8.367], [9.062, 4.668, 10.129], [4.723, 3.605, 8.967], [5.662, 4.94, 13.579], [5.226, 0.858, 9.447], [10.488, 4.592, 6.663], [1.016, 7.548, 5.252], [0.024, 5.252, 10.468], [3.54, 8.05, 5.88], [9.413, 3.357, 6.807], [6.793, 5.154, 12.444], [9.767, 7.993, 12.436], [0.295, 0.471, 7.865], [1.006, 4.691, 9.246], [10.304, 8.426, 5.921], [4.263, 8.103, 12.408], [1.853, 0.997, 5.826], [0.356, 8.193, 11.258], [5.953, 4.969, 10.988], [2.688, 1.602, 11.812], [8.001, 4.084, 12.562], [10.13, 1.5, 12.142], [9.912, 2.078, 5.939], [6.963, 6.157, 5.883], [7.142, 2.946, 9.762], [0.132, 4.87, 12.115], [3.625, 4.202, 5.984], [1.872, 6.428, 7.384], [0.412, 6.8, 10.41], [7.68, 8.619, 9.207], [3.614, 9.277, 10.096], [6.136, 4.184, 9.55], [9.821, 0.134, 12.805], [3.558, 1.579, 7.753], [3.666, 2.724, 5.295], [9.258, 2.025, 10.863], [4.951, 9.763, 9.314], [3.238, 0.12, 12.274], [4.324, 0.111, 5.679], [2.386, 6.914, 5.9], [5.187, 4.408, 6.352], [7.48, 7.823, 7.786], [8.118, 8.034, 12.161], [4.714, 9.126, 6.224], [2.556, 3.998, 7.208], [7.323, 9.123, 12.961], [9.506, 4.19, 13.194], [8.749, 3.082, 9.796], [1.127, 1.61, 11.559], [6.7, 4.818, 6.729], [1.29, 4.928, 7.619], [7.471, 6.583, 12.584], [8.713, 9.819, 8.857], [6.495, 5.749, 23.718], [1.245, 8.503, 21.957], [2.748, 0.564, 16.56], [1.237, 5.775, 21.766], [8.679, 10.386, 17.905], [6.502, 9.949, 19.973], [4.231, 6.79, 15.152], [4.749, 8.505, 21.945], [4.748, 0.53, 21.76], [6.495, 0.499, 23.713], [6.767, 1.938, 19.215], [2.993, 5.75, 23.712], [9.998, 9.623, 22.255], [8.243, 1.786, 23.35], [3.028, 4.668, 20.009], [8.244, 7.035, 23.347], [1.271, 0.836, 19.718], [3.052, 1.89, 20.213], [10.102, 8.55, 16.262], [4.745, 1.788, 23.344], [4.744, 3.253, 21.955], [4.846, 1.028, 19.652], [6.475, 4.626, 19.992], [9.995, 8.188, 23.782], [8.035, 7.805, 18.342], [8.381, 0.706, 19.618], [6.493, 8.19, 23.769], [4.784, 6.173, 19.63], [4.745, 7.04, 23.339], [6.74, 3.986, 16.139], [6.493, 2.94, 23.779], [4.555, 2.762, 18.384], [1.241, 3.25, 21.954], [9.992, 5.746, 23.718], [8.251, 8.5, 21.957], [3.064, 8.756, 18.451], [9.99, 4.37, 22.247], [9.992, 2.938, 23.775], [3.059, 7.166, 19.852], [10.048, 9.933, 20.124], [8.319, 6.117, 19.641], [2.991, 4.371, 22.247], [1.62, 2.44, 18.245], [2.998, 8.189, 23.768], [9.953, 8.748, 18.164], [9.998, 0.497, 23.726], [10.316, 3.535, 18.322], [10.003, 7.196, 19.737], [2.992, 2.939, 23.774], [2.998, 9.622, 22.243], [8.25, 0.524, 21.769], [4.746, 5.775, 21.762], [9.984, 4.664, 20.083], [1.243, 1.786, 23.346], [2.999, 0.498, 23.711], [4.17, 0.111, 18.083], [4.159, 1.302, 15.37], [9.397, 2.874, 16.689], [6.356, 3.709, 18.203], [6.495, 4.371, 22.249], [8.241, 3.246, 21.955], [1.242, 7.037, 23.346], [9.959, 1.977, 19.622], [1.292, 10.262, 18.045], [8.242, 5.774, 21.765], [1.255, 6.167, 19.596], [5.042, 5.262, 17.771], [2.877, 9.85, 20.154], [1.24, 0.528, 21.765], [8.381, 4.841, 17.942], [6.501, 9.622, 22.244], [4.928, 5.091, 15.555], [1.605, 1.581, 15.293], [4.976, 7.976, 18.376], [1.08, 5.034, 17.956], [1.36, 7.665, 18.139], [1.814, 8.336, 11.971], [3.022, 2.464, 14.639], [9.362, 4.876, 14.675], [3.122, 2.693, 12.91], [2.993, 3.221, 19.041], [2.922, 9.141, 16.299], [9.608, 0.451, 15.25], [8.489, 4.245, 16.107], [3.448, 5.621, 12.372], [6.544, 8.439, 19.028], [6.522, 7.108, 20.191], [5.248, 9.189, 14.452], [9.975, 2.655, 13.345], [1.364, 6.972, 15.628]]}, "structure_after_r2SCAN": {"cell_angstrom": [10.5, 10.5, 29.0], "elements": "O O Si O O O O Si O O O Si O O O Si O Si Si O O O O O O O Si O Si Si O O O Si O O Si O Si O Si O O O O Si O O Si O Si O O O O Si O O Si O O Si Si O O Si Si O Si Si O O O O Hf O O O O O O O O O Hf Hf O Hf Hf O O Hf O Hf O O O Hf O Hf Hf O O O O O O Hf Hf O O O Hf Hf O O Hf O Hf O O Hf O O O Hf O O O O Hf Hf O Hf O O O Hf O O O O Hf Hf O O O O O Al O O Al O Ba Al Ba Al O Ba O Ba", "tags": "100010011000011001001011001001101010111110011001111100111000010011110011221211122212221211122112112121212221221112121211222212211112221121112121111111111111111111", "positions_angstrom": [[6.332, 9.06, 9.867], [10.329, 9.98, 5.443], [3.38, 1.358, 6.146], [6.757, 5.049, 8.34], [0.493, 9.34, 10.068], [6.169, 8.656, 5.643], [4.841, 9.188, 7.825], [3.378, 9.097, 11.715], [3.616, 4.123, 15.159], [3.032, 5.545, 5.218], [8.821, 7.913, 5.519], [7.364, 7.682, 6.186], [7.902, 3.769, 6.371], [8.328, 7.708, 10.406], [3.356, 2.025, 10.382], [0.332, 0.782, 6.262], [10.494, 8.426, 7.551], [4.265, 2.033, 9.097], [10.331, 9.633, 8.641], [9.469, 2.91, 8.367], [9.14, 4.708, 10.112], [4.723, 3.605, 8.967], [5.888, 4.774, 13.514], [5.365, 0.865, 9.329], [10.488, 4.592, 6.663], [1.016, 7.548, 5.252], [0.131, 5.251, 10.422], [3.54, 8.05, 5.88], [9.413, 3.357, 6.807], [6.995, 5.076, 12.39], [9.889, 7.914, 12.349], [0.295, 0.471, 7.865], [1.066, 4.641, 9.22], [10.304, 8.426, 5.921], [4.367, 8.086, 12.427], [1.853, 0.997, 5.826], [0.497, 8.179, 11.209], [6.082, 4.956, 10.971], [2.81, 1.572, 11.813], [8.23, 4.046, 12.51], [10.254, 1.451, 12.066], [9.912, 2.078, 5.939], [6.963, 6.157, 5.883], [7.199, 2.948, 9.78], [0.337, 4.804, 12.015], [3.625, 4.202, 5.984], [1.872, 6.428, 7.384], [0.559, 6.789, 10.352], [7.714, 8.586, 9.203], [3.713, 9.349, 10.138], [6.166, 4.156, 9.534], [9.92, 0.078, 12.696], [3.558, 1.579, 7.753], [3.666, 2.724, 5.295], [9.386, 2.053, 10.83], [5.031, 9.774, 9.298], [3.36, 0.116, 12.348], [4.324, 0.111, 5.679], [2.386, 6.914, 5.9], [5.187, 4.408, 6.352], [7.48, 7.823, 7.786], [8.259, 7.949, 12.061], [4.714, 9.126, 6.224], [2.556, 3.998, 7.208], [7.481, 9.099, 12.769], [9.753, 4.139, 13.106], [8.808, 3.114, 9.807], [1.26, 1.531, 11.518], [6.7, 4.818, 6.729], [1.29, 4.928, 7.619], [7.611, 6.529, 12.58], [8.725, 9.813, 8.889], [7.138, 5.741, 23.511], [1.888, 8.495, 21.751], [3.236, 0.541, 16.39], [1.88, 5.767, 21.559], [9.266, 10.351, 17.735], [7.128, 9.925, 19.775], [4.686, 6.712, 15.138], [5.392, 8.497, 21.739], [5.39, 0.522, 21.554], [7.138, 0.491, 23.507], [7.374, 1.908, 19.021], [3.636, 5.742, 23.505], [10.641, 9.615, 22.048], [8.886, 1.778, 23.144], [3.625, 4.651, 19.812], [8.887, 7.027, 23.141], [1.875, 0.842, 19.534], [3.658, 1.885, 20.029], [10.681, 8.515, 16.102], [5.388, 1.78, 23.138], [5.387, 3.246, 21.748], [5.422, 0.972, 19.437], [7.114, 4.619, 19.819], [10.638, 8.18, 23.576], [8.65, 7.768, 18.14], [8.989, 0.706, 19.427], [7.136, 8.182, 23.563], [5.404, 6.182, 19.457], [5.388, 7.032, 23.132], [7.234, 3.957, 16.012], [7.136, 2.932, 23.572], [5.161, 2.719, 18.214], [1.884, 3.243, 21.748], [10.635, 5.738, 23.511], [8.894, 8.492, 21.751], [3.686, 8.733, 18.242], [10.633, 4.362, 22.041], [10.634, 2.93, 23.569], [3.679, 7.159, 19.658], [10.674, 9.934, 19.935], [8.932, 6.107, 19.448], [3.634, 4.363, 22.041], [2.241, 2.427, 18.044], [3.641, 8.181, 23.562], [10.568, 8.721, 17.997], [10.641, 0.489, 23.52], [10.921, 3.522, 18.104], [10.62, 7.182, 19.559], [3.635, 2.931, 23.568], [3.641, 9.614, 22.037], [8.893, 0.516, 21.563], [5.389, 5.767, 21.556], [10.628, 4.649, 19.87], [1.886, 1.778, 23.14], [3.642, 0.49, 23.505], [4.757, 0.096, 17.835], [4.576, 1.376, 15.189], [9.919, 2.856, 16.53], [6.94, 3.676, 18.059], [7.138, 4.363, 22.042], [8.884, 3.238, 21.748], [1.885, 7.029, 23.14], [10.574, 1.971, 19.401], [1.876, 10.231, 17.894], [8.885, 5.766, 21.559], [1.87, 6.143, 19.392], [5.578, 5.209, 17.656], [3.565, 9.862, 19.939], [1.883, 0.52, 21.559], [8.963, 4.839, 17.76], [7.144, 9.615, 22.037], [5.324, 4.991, 15.498], [1.997, 1.527, 15.188], [5.606, 7.969, 18.183], [1.666, 5.037, 17.726], [1.971, 7.65, 17.968], [1.929, 8.354, 11.948], [3.352, 2.494, 14.547], [9.734, 4.888, 14.547], [3.259, 2.737, 12.829], [3.611, 3.203, 18.854], [3.446, 9.122, 16.108], [10.063, 0.406, 15.154], [8.973, 4.222, 15.989], [3.682, 5.564, 12.337], [7.177, 8.422, 18.828], [7.152, 7.11, 20.006], [5.629, 9.135, 14.372], [10.176, 2.597, 13.287], [1.929, 6.879, 15.496]]}, "run_times": ["melt and quench of 2 cells with the learned potential PET-MAD, 64 runs (162 atoms): 2,515 to 5,271 s each on 4 vCPUs (AMD EPYC, Intel Xeon).", "r²SCAN relaxation, 128 runs (162 atoms): 84 to 915 s each on 16 vCPUs (AMD EPYC, Intel Xeon).", "HSE06 single point, 4 runs (162 atoms): 379 to 1,149 s each on 16 vCPUs (AMD EPYC, Intel Xeon)."]}